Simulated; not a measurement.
{"formula": "HgTe", "space_group": "Fm-3m", "property": "thermal expansion", "method": {"name": "harmonic phonons by finite displacements in r²SCAN+rVV10", "program": "Our DFT code for the forces and phonopy 4.13 for the interpolation, with our own scripts for the force constants and sums", "known_error": "In our tests of r²SCAN, 11 of 136 crystals with a measured structure had an imaginary mode, and in 7 crystals whose lowest mode was at 20i to 73i cm⁻¹, VASP's lay within 9 cm⁻¹ of it."}, "notes": ["The electrons are smeared by 0.15 eV, which weakens any anomaly that comes from the Fermi surface.", "In a metal an imaginary mode can depend on the functional: in our test on a compound without moments, one of about 70i cm⁻¹ in r²SCAN was a real 75 in PBEsol.", "The k-points can move a metal's low modes far: in our tests a denser mesh raised one by half in one metal, and made a large imaginary one real in another.", "Wavevectors q are in the reciprocal axes of the conventional cell.", "The values leave out spin–orbit coupling.", "The remaining notes are on the crystal's structure and ground state.", "A real form can lie above another if it is made at high pressure or temperature. DFT can also misrank two forms, as r²SCAN puts rutile above anatase, and hcp Co above bcc."], "structure": {"cell": {"a": 6.045}, "sites": [["Hg", "4a", 0, 0, 0], ["Te", "4b", 0.5, 0.5, 0.5]], "relaxed_in": "r²SCAN+rVV10", "starting_structure": "a calculated one from the Materials Project"}, "values": {"mean_linear_expansion_at_300_K_1e-6_per_K": null}, "ground_state": {"method": "r²SCAN+rVV10", "program": "our DFT code", "energy_above_hull_meV_per_atom": 94, "magnetic_order": "none"}, "notes_on_the_results": {"notes": ["No expansion was calculated, since the quasi-harmonic approximation needs every phonon to be real.", "There are imaginary modes at 2 of the 8 wavevectors that were calculated. The lowest calculated mode is 19i cm⁻¹ at q = (1/2, 1/2, 0). It has 100% of its kinetic energy on Te, and moves the atoms mostly across the wavevector. Te moves furthest. So the crystal, as calculated, would probably distort at 0 K, unless zero-point motion prevents it. Heat can make such a structure stable, which harmonic phonons can't show.", "The remaining notes are on the crystal's structure and ground state.", "The crystal lies 94 meV per atom above another structure of this formula, a measured one (COD 1537778) in space group F-43m."]}, "run_times": {"this_property": ["Our DFT code, r²SCAN+rVV10 single point, 2 runs (2 atoms): 8 s (16×16×16 k-mesh) and 16 s (24×24×24 k-mesh) on 4 vCPUs (AMD EPYC).", "Our DFT code, r²SCAN+rVV10 single point, 13 runs: from 15 s (2 atoms, 16×16×16 k-mesh) to 2.1 min (8 atoms, 3,456 k-points) on 16 vCPUs (AMD EPYC), summing to 11 min.", "phonopy, phonon spectrum and thermal properties from given force constants (2 atoms): 2 s on 4 vCPUs (AMD EPYC).", "phonopy, phonon density of states from given force constants (2 atoms): 2 s on 4 vCPUs (AMD EPYC).", "Together these used 3.0 vCPU-hours."]}}